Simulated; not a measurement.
{"subject": "Diffusion of one Bi adatom on Si(111), with one Cl on each top Si atom", "series": ["Adatoms on Si(111), with one Cl on each top Si atom, in which the adatom changes"], "substrate": "The cell has Cl₉H₉Si₅₄ and one adatom, in 11.53 × 11.53 Å at 120°, and is 26.1 Å high. The slab was cut from the bulk crystal, with 3 bilayers and an H-capped back. The lowest bilayer and its H are held. Its lattice constants are r²SCAN+rVV10's. The clean slab was relaxed in each semilocal method, also from one random shake, which found nothing lower by over 0.02 eV.", "method": {"r²SCAN+rVV10": "Plane-wave PAW in the DFT code, with a cutoff of 510 eV (the middle of a smooth one), 2 × 2 k-points centred on Γ, Gaussian smearing of 0.01 eV extrapolated to zero, and a dipole correction. Spin is collinear, with a free moment. Each site and saddle is converged to 0.03 eV/Å on DFT's own forces, and each saddle's DFT curvature along its path is negative or nearly zero, unless a doubt says otherwise. Forces had an SCF tolerance of 1e-6 eV an atom, which is looser than the default. Each energy had the default, and the program's search for lower electronic states.", "rev-vdW-DF2": "Converged in the same way in the same cell, with a cutoff of 510 eV. Its points began at r²SCAN+rVV10's, and it had no search of its own for other sites or paths.", "PBEsol": "Converged in the same way in the same cell, with a cutoff of 510 eV. Its points began at r²SCAN+rVV10's, and it had no search of its own for other sites or paths.", "HSE06+D3(BJ)": "Single points on r²SCAN+rVV10's structures, at 510 eV, with the search for lower electronic states. D3 has its published weights, under which its coefficients can jump along a path, so the barriers are HSE06's without it. Only each route's highest saddle was repeated.", "search": "The learned potential PET-MAD-S v1.6.0 and then PET-OMat-S v1.0.0, corrected to this case's 53 r²SCAN+rVV10 points, proposed the structures. From 8 unlike places it found 6 sites and traced 3 paths between sites. Exchange with the surface's atoms isn't covered. Every energy here is DFT's, but which sites a saddle joins, and the stability of each point in other directions, rest on that corrected potential. Two uncorrected potentials also relaxed starts on and between the surface's caps. DFT tried 4 proposals of theirs, which gave no site under the lowest until then. Routes that stop at a minimum beneath the surface weren't sought.", "left_out": "The energies have no zero-point or thermal part, and no spin–orbit coupling. The cell is neutral, and the surface has no defects but those named."}, "known_errors": ["Against 87 measured barriers on flat faces, mostly of metals, r²SCAN+rVV10's median error is 26% (0.08 eV), more often too high than too low, which misses our mark of 20%. Between cases that share an adatom or a substrate and differ by over 0.1 eV, it has the right order in 169 of 186 pairs, with a mean error of 47% of the mean difference. The measurements have errors too, and those of different laboratories sometimes differ severalfold. Only 9 of them aren't on metals (Ge(001), Si(001), TiO2(110), graphene), and there the median error is 31% (0.09 eV), or 26% in PBEsol.", "Against 26 measured adsorption energies of metal atoms, nearly all on metals, r²SCAN+rVV10's median error is 26% (0.53 eV; always guessing the measured median gives 15%), and it binds too strongly in 21. That misses our mark of 10%.", "A harder search from other starts, begun on another potential, was made for 19 random cases of this sort (4 slower ones, on the less symmetric faces above all, had not ended, and may do worse). It changed 1 of 18 barriers by over 0.03 eV (+0.12 eV), and 3 more had a value in only one of the searches. Rearranged structures are only met by chance, and it met one over 0.1 eV below the usual search's lowest in 4 of those cases. In one its lowest site was 0.1 eV (3%) lower.", "Thicker or wider slabs of this sort weren't tried with an adatom."], "meanings": "An adsorption energy is from the clean slab and the free atom, and is negative where the atom binds. A barrier for hopping is the highest saddle on the lowest route that was found from the adatom's lowest site to a copy of it, less that site's energy. A structure counts as rearranged, and not as a site, if an atom of the slab has left its place, or if the adatom lies over 2 Å below where it would touch the slab from above (by covalent radii). The capping Cl isn't counted in that height, so a site may lie between the caps or under them. At a site no such Cl has come off the slab.", "doubts": ["Some of these results are doubtful; see the notes after them."], "energies_eV": {"barrier for hopping, in the easiest direction": {"r²SCAN+rVV10": 0.008, "rev-vdW-DF2": 0.008, "PBEsol": 0.008}, "adsorption energy": {"r²SCAN+rVV10": -0.162, "rev-vdW-DF2": -0.183, "PBEsol": -0.077, "HSE06+D3(BJ)": -0.242}, "adsorption energy in the rearranged structure": {"r²SCAN+rVV10": -1.085}}, "not_found": ["HSE06 has no barrier for hopping in the easiest direction, as it puts the saddle's structure 0.006 eV below the site's."], "agreement_between_methods": ["The barrier for hopping spans 0.000 eV among these 3 methods.", "The adsorption energy spans 0.165 eV among these 4 methods, or 99% of their mean size.", "They agree on the sign of each energy that more than one of them gives."], "rates_per_second": {"about": "At 25, 100, 250 and 400 °C, for crossing one copy of that saddle from the site that its barrier counts from, by transition-state theory with no tunnelling or recrossing. The prefactors haven't been checked against measurements, and an error of 0.1 eV in a barrier changes a rate 49-fold at 25 °C and 5.6-fold at 400 °C.", "hopping, in the easiest direction": {"prefactor": "6.2e12, 7.8e12, 1.1e13, 1.4e13 (assumed to be kT/h, so these rates may be tenfold off or more)", "note": "The barrier is under 3 kT from 25 °C in r²SCAN+rVV10, rev-vdW-DF2 and PBEsol. The motion is then no longer by separate hops, and the rate is only a scale.", "r²SCAN+rVV10": "4.6e12, 6.1e12, 9.1e12, 1.2e13", "rev-vdW-DF2": "4.6e12, 6.1e12, 9.1e12, 1.2e13", "PBEsol": "4.6e12, 6.1e12, 9.1e12, 1.2e13", "fastest_over_slowest": "1, 1, 1, 1"}}, "routes_in_r²SCAN+rVV10": {"barrier for hopping, in the easiest direction": "Routes of this height span the whole plane. On the corrected potential one of them has 6 moves, of 0.6, 0.6, 1.1, 1.1, 0.6 and 0.6 Å, and advances by (-3.9, 0.0) Å."}, "sites_and_saddles_in_r²SCAN+rVV10": {"lowest site": {"nearest_neighbours_A": "1 Cl at 3.87, 1 Cl at 3.88, 1 Cl at 3.89", "height_over_the_clean_slab's_outermost_atom_A": 3.19, "most_displaced_atom_of_the_slab": "Cl, by 0.01 Å", "adatom's_Bader_charge_e": 0.06, "adatom's_Hirshfeld_moment_muB": 2.84, "cell's_moment_muB": 3.0, "highest_filled_and_lowest_empty_level_at_the_sampled_k_points_from_the_vacuum_eV": {"r²SCAN+rVV10": [-5.43, -4.74], "HSE06+D3(BJ)": [-5.68, -4.67]}, "atoms_around_the_adatom_A": "Bi 0.00 0.00 0.00; Cl -0.01 2.20 -3.19; Cl 1.90 -1.12 -3.19; Cl -1.93 -1.12 -3.19; Cl 3.83 2.20 -3.19; Cl -3.85 2.20 -3.19; Cl -0.01 -4.45 -3.19"}, "saddle of the hop": {"energy_over_the_lowest_site_eV": 0.008, "nearest_neighbours_A": "2 Cl at 3.84", "height_over_the_clean_slab's_outermost_atom_A": 3.32, "most_displaced_atom_of_the_slab": "Cl, by 0.01 Å", "adatom's_Bader_charge_e": 0.05, "adatom's_Hirshfeld_moment_muB": 2.86, "cell's_moment_muB": 3.0, "highest_filled_and_lowest_empty_level_at_the_sampled_k_points_from_the_vacuum_eV": {"r²SCAN+rVV10": [-5.45, -4.74], "HSE06+D3(BJ)": [-5.7, -4.66]}, "adatom's_rough_share_of_the_motion_along_the_path": 1.0, "atoms_around_the_adatom_A": "Bi 0.00 0.00 0.00; Cl 0.93 1.68 -3.32; Cl -1.00 -1.65 -3.32; Cl 2.84 -1.64 -3.31; Cl -2.91 1.67 -3.32; Si 0.93 1.68 -5.39; Si -1.00 -1.65 -5.38"}, "rearranged structure": {"energy_over_the_lowest_site_eV": -0.923, "nearest_neighbours_A": "1 Cl at 2.46, 1 Si at 2.76", "height_over_the_clean_slab's_outermost_atom_A": 0.8, "most_displaced_atom_of_the_slab": "Cl, by 2.54 Å, with its neighbours 1 Bi at 2.46 Å", "adatom's_Bader_charge_e": 0.77, "adatom's_Hirshfeld_moment_muB": 0.76, "cell's_moment_muB": 1.0, "highest_filled_and_lowest_empty_level_at_the_sampled_k_points_from_the_vacuum_eV": {"r²SCAN+rVV10": [-5.43, -4.75]}, "atoms_around_the_adatom_A": "Bi 0.00 0.00 0.00; Cl 0.02 -2.12 1.25; Si 0.01 -0.62 -2.69; Cl -1.91 2.75 -0.82; Cl 1.93 2.75 -0.82; Cl -3.82 -0.63 -0.80; Cl 3.83 -0.62 -0.80; Si -1.88 0.47 -3.61; Si 1.89 0.47 -3.61"}}, "clean_surface": {"band_edges_on_a_Γ_centred_3x3_mesh_from_the_vacuum_eV": {"r²SCAN+rVV10": [-5.93, -4.74], "HSE06+D3(BJ)": [-6.26, -4.64]}, "the_same_at_the_k_points_of_the_adatom's_runs,_which_can_miss_the_edges": {"r²SCAN+rVV10": [-5.93, -4.74], "HSE06+D3(BJ)": [-6.26, -4.64]}}, "free_atom": {"moment_muB": {"r²SCAN+rVV10": 3.0, "rev-vdW-DF2": 3.0, "PBEsol": 3.0, "HSE06+D3(BJ)": 3.0}}, "notes_on_the_results": {"doubts": ["A barrier this small isn't resolved, and says only that the surface is flat to within about 0.01 eV.", "The search met a structure in which the atom has gone beneath the surface, or displaced or reacted with its atoms, and which is 0.92 eV lower in r²SCAN+rVV10. So any barriers are those of a metastable adatom, and the barrier to that structure, which wasn't calculated, may be lower."]}, "run_times": ["r²SCAN+rVV10 relaxation of a clean slab (72 atoms): 63 s on 16 vCPUs (AMD EPYC).", "search for sites and paths on the learned potential PET-MAD-S v1.6.0 (73 atoms): 103 s on 8 vCPUs (AMD EPYC).", "r²SCAN+rVV10 single points that steer the search in the DFT code, 14 runs (73 atoms): 11 to 22 s each on one H100.", "search for sites and paths on the learned potential PET-OMat-S v1.0.0, corrected to the DFT points so far, 7 runs (73 atoms): 112 to 413 s each on 8 vCPUs (AMD EPYC, Intel Xeon).", "r²SCAN+rVV10 points that settle a minimum, and its search for lower states, in the DFT code, 8 runs (73 atoms): 36 to 67 s each on one H100.", "r²SCAN+rVV10 points that settle a saddle, and its search for lower states, in the DFT code, 3 runs (73 atoms): 38 to 78 s each on one H100.", "search for sites between the caps, on the learned potential PET-MAD-S v1.6.0 (73 atoms): 36 s on 16 vCPUs (Intel Xeon).", "search for sites between the caps, on the learned potential PET-OMat-S v1.0.0 (73 atoms): 32 s on 16 vCPUs (Intel Xeon).", "r²SCAN+rVV10 single point of a clean slab, with the search for lower states, in the DFT code (72 atoms): 93 s on 16 vCPUs (AMD EPYC).", "r²SCAN+rVV10 states of a free atom in the DFT code (1 atoms): 66 s on 8 vCPUs (AMD EPYC).", "r²SCAN+rVV10 single point of a clean slab, for its band edges, in the DFT code (72 atoms): 9 s on one H200.", "r²SCAN+rVV10 single points for the adatom's vibrations in the DFT code, 2 runs (73 atoms): 30 to 36 s each on one H100.", "rev-vdW-DF2 relaxation of a clean slab, 2 runs (72 atoms): 29 to 135 s each on 16 vCPUs (AMD EPYC).", "rev-vdW-DF2 single point of a clean slab, with the search for lower states, in the DFT code (72 atoms): 70 s on 16 vCPUs (AMD EPYC).", "rev-vdW-DF2 states of a free atom in the DFT code (1 atoms): 38 s on 8 vCPUs (AMD EPYC).", "rev-vdW-DF2 points that settle a minimum, and its search for lower states, in the DFT code, 3 runs (73 atoms): 29 to 62 s each on one H100.", "rev-vdW-DF2 points that settle a saddle, and its search for lower states, in the DFT code, 3 runs (73 atoms): 36 to 76 s each on one H100.", "PBEsol relaxation of a clean slab, 2 runs (72 atoms): 15 to 85 s each on 16 vCPUs (AMD EPYC).", "PBEsol single point of a clean slab, with the search for lower states, in the DFT code (72 atoms): 77 s on 16 vCPUs (AMD EPYC).", "PBEsol states of a free atom in the DFT code (1 atoms): 16 s on 8 vCPUs (AMD EPYC).", "PBEsol points that settle a minimum, and its search for lower states, in the DFT code, 3 runs (73 atoms): 25 to 39 s each on one H100.", "PBEsol points that settle a saddle, and its search for lower states, in the DFT code, 3 runs (73 atoms): 43 to 75 s each on one H100.", "HSE06+D3(BJ) single point of a clean slab, with the search for lower states, in the DFT code (72 atoms): 25 s on one H200.", "HSE06+D3(BJ) states of a free atom in the DFT code (1 atoms): 33 s on 8 vCPUs (AMD EPYC).", "HSE06+D3(BJ) single point of a clean slab, for its band edges, in the DFT code (72 atoms): 11 s on one H200.", "HSE06+D3(BJ) single points, with the search for lower states, in the DFT code (73 atoms): 89 s on one H100."]}